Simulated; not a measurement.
{"formula": "ZnGe2VO6", "space_group": "P2_1/c", "property": "band gap", "method": {"name": "HSE06, without phonons or spin–orbit coupling", "program": "dft", "known_error": "In our tests on seven magnetic oxides of Ti or V, HSE06's gap was 0.9 to 2.2 eV wider than the measured one."}, "notes": ["HSE06 can hold up moments and open a false gap in a compound that is really a metal, as many with one d electron or a mixed valence are.", "The remaining notes are on the crystal's structure and ground state.", "r²SCAN+U can choose the wrong magnetic order, or give one to a crystal that really has none."], "structure": {"cell": {"a": 9.745, "b": 9.194, "c": 5.402, "beta": 103.34}, "sites": [["Zn", "4e", 0.2425, 0.0048, 0.4563], ["Ge", "4e", 0.0599, 0.1625, 0.822], ["Ge", "4e", 0.4531, 0.1575, 0.2562], ["V", "4e", 0.247, 0.6605, 0.4653], ["O", "4e", 0.1122, 0.1834, 0.1611], ["O", "4e", 0.1249, 0.6614, 0.7506], ["O", "4e", 0.1415, 0.0122, 0.7308], ["O", "4e", 0.3635, 0.6606, 0.18], ["O", "4e", 0.371, 0.5097, 0.7126], ["O", "4e", 0.3829, 0.2147, 0.5165]], "relaxed_in": "r²SCAN+U (U = 1 eV on V)", "starting_structure": "a calculated one from the Materials Project"}, "values": {"band_gap_eV": 1.04, "gap_type": "direct", "valence_top_at": "Γ", "conduction_bottom_at": "Γ", "least_direct_gap_eV": 1.04, "sizes_of_the_largest_moments_within_atomic_spheres_μB": {"V": 2.24}}, "ground_state": {"method": "r²SCAN+U", "program": "dft", "energy_above_hull_meV_per_atom": 76, "band_gap_eV": 0.2, "magnetic_order": "antiferromagnetic"}, "notes_on_the_results": {"notes": ["The remaining notes are on the crystal's structure and ground state.", "Another structure of this formula, one from the Materials Project in space group C2/c, lies 6 meV per atom below the crystal."]}, "run_times": {"this_property": ["HSE06 single point with band energies, 2 runs (40 atoms, 20 k-points, spin-polarised): 2.5 min (bands at 5 k-points) and 3.0 min (bands at 6 k-points) on 32 vCPUs (Intel Xeon)."]}}